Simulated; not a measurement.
{"formula": "SbSiTe3", "space_group": "R-3", "property": "electronic permittivity and Born charges", "method": {"name": "HSE06 perturbation theory, with the ions held, on the structure from r²SCAN+rVV10", "program": "dft", "known_error": "In our tests of HSE06 on 19 crystals without moments, the electronic permittivity was typically 2% from the measured one, and at worst 35% too low."}, "notes": ["The structure's stability wasn't tested in HSE06.", "The values leave out spin–orbit coupling.", "The remaining notes are on the crystal's structure and ground state.", "Without spin–orbit coupling, a narrow gap in r²SCAN+rVV10 of a compound of Sb, Te, Hg or Tl can be too wide as well as too narrow.", "With spin–orbit coupling a gap in r²SCAN+rVV10 is usually too narrow, so it needn't be nearer the real one than the gap without."], "caution": "Some of these results are doubtful; see the notes after them.", "structure": {"cell": {"a": 7.204, "c": 21.635}, "sites": [["Sb", "6c", 0, 0, 0.1665], ["Si", "6c", 0, 0, 0.4468], ["Te", "18f", -0.0002, 0.3321, 0.5904]], "relaxed_in": "r²SCAN+rVV10", "starting_structure": "a calculated one from the Open Quantum Materials Database"}, "values": {"electronic_permittivity": null, "refractive_index": null, "principal_refractive_indices": null, "birefringence": null, "reflectance_below_the_gap": null, "electronic_polarisability_Å3_per_formula_unit": null, "electronic_permittivity_tensor": null, "born_charges_e": null}, "ground_state": {"method": "r²SCAN+rVV10", "program": "dft", "energy_above_hull_meV_per_atom": 0, "magnetic_order": "none"}, "notes_on_the_results": {"notes": ["The numbers that follow are only as calculated, and are too unsure to count as results. The response to a field didn't converge with the k-points of our usual mesh, and no finer one was run.", "Electronic permittivity ε∞, with the ions held: 15.85 in the plane of a and b and 8.44 along c, with a mean of 13.38. Well below the gap and above the vibrations, the mean gives a refractive index of 3.658, and the birefringence is 1.075, with the lower index for a field along c.", "Born charges in e, as means over directions: Sb +5.68 (principal values +2.45, +7.30 and +7.30), Si +1.81 (principal values −0.42, +2.93 and +2.93), Te −2.50 (principal values −3.68, −3.51 and −0.31).", "Where the gap without exact exchange is narrow or closed, as it is here, HSE06's electronic permittivity can be far off."]}, "run_times": {"this_property": ["HSE06 single point (10 atoms, 25 k-points): 44 s on 16 vCPUs (AMD EPYC).", "HSE06 DFPT permittivity and Born charges with their ground state (10 atoms, 25 k-points): 8.8 min on 16 vCPUs (AMD EPYC).", "Together these used 2.6 vCPU-hours."]}}